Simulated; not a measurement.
{"formula": "C6H26As2Mn3N8S6", "space_group": "P-1", "property": "magnetocrystalline anisotropy and orbital moments", "method": {"name": "r²SCAN with spin–orbit coupling, in the projected form, by second variation, without the spins' canting", "program": "dft", "known_error": "On insulators with first-row d³ or high-spin d⁵ ions in our tests, it missed the measured anisotropy by up to 0.35 meV per magnetic atom. On eight of those in the DFT code, second variation missed by up to 0.13 meV, which was half of that crystal's measured value, and gave the wrong sign for one with a tiny anisotropy. r²SCAN has no unique form for spins that can tilt. On 60 random magnets with small cells, in the DFT code but with older PAW data and coarser k-meshes, the spin–orbit part in its multicollinear form, which we trust less, differed from the projected form's by a median of 21%, and had the other sign for 6."}, "notes": ["These values belong to the calculated collinear order, which may well not be the real one, and another order would have others.", "The anisotropy is for 0 K, and includes the dipolar energy. We haven't tested the orbital moments against measurements.", "The remaining notes are on the crystal's structure and ground state.", "Without a U, the gap in r²SCAN+rVV10 of a compound with moments on an open d shell can be several times too narrow.", "r²SCAN+rVV10 can choose the wrong magnetic order, or give one to a crystal that really has none."], "caution": "Some of these results are doubtful; see the notes after them.", "values": {"anisotropy_constant_MJ_per_m3": 0.015, "anisotropy_energy_meV_per_magnetic_atom": 0.017, "easy_axis": "[−0.92 1 −0.90]", "hard_axis": "[−0.33 1 0.55]", "direction_is_clear_of_the_known_error": false, "spin_magnetisation_T": 0.11, "orbital_moments_μB": {"spins along [−0.92 1 −0.90]": {"Mn1": 0.005, "Mn2": 0.004, "Mn3": 0.003}, "spins along [1 0.38 −0.55]": {"Mn1": 0.004, "Mn2": 0.004, "Mn3": 0.003}}}, "structure": {"cell": {"a": 7.681, "b": 7.938, "c": 9.897, "alpha": 74.47, "beta": 70.98, "gamma": 74.62}, "sites": [["Mn", "1a", 0, 0, 0], ["Mn", "1c", 0, 0.5, 0], ["Mn", "1f", 0.5, 0, 0.5], ["C", "2i", 0.0941, 0.97, 0.5179], ["C", "2i", 0.1613, 0.2741, 0.4409], ["C", "2i", 0.3242, 0.3715, 0.3749], ["As", "2i", 0.3777, 0.2, 0.8599], ["N", "2i", 0.1436, 0.7492, 0.1206], ["N", "2i", 0.2236, 0.6155, 0.0326], ["N", "2i", 0.2304, 0.0846, 0.4318], ["N", "2i", 0.4686, 0.2941, 0.4538], ["H", "2i", 0.0418, 0.6997, 0.2073], ["H", "2i", 0.0739, 0.9645, 0.6337], ["H", "2i", 0.0519, 0.3384, 0.3846], ["H", "2i", 0.1028, 0.2817, 0.5564], ["H", "2i", 0.1588, 0.8353, 0.4978], ["H", "2i", 0.2429, 0.7774, 0.1547], ["H", "2i", 0.2631, 0.0777, 0.3242], ["H", "2i", 0.2936, 0.678, 0.9326], ["H", "2i", 0.2723, 0.5142, 0.3756], ["H", "2i", 0.3172, 0.5155, 0.0752], ["H", "2i", 0.3891, 0.3551, 0.2617], ["H", "2i", 0.4144, 0.6533, 0.6057], ["H", "2i", 0.4195, 0.3398, 0.5496], ["S", "2i", 0.1723, 0.1783, 0.0844], ["S", "2i", 0.2171, 0.4554, 0.7532], ["S", "2i", 0.3072, 0.9897, 0.7831]], "relaxed_in": "r²SCAN+rVV10", "starting_structure": "a measured one from the Crystallography Open Database"}, "ground_state": {"method": "r²SCAN+rVV10", "program": "dft", "energy_above_hull_meV_per_atom": 116, "magnetic_order": "ferrimagnetic", "kind_of_order_is_decided_in_this_method": false}, "notes_on_the_results": {"notes": ["In the calculated order, spins are opposed in all of the Mn1–Mn2 pairs at 3.97 Å and in all of the Mn1–Mn3 pairs at 5.18 Å. An element's sites are numbered as they come in the structure. The real crystal's pattern can be another.", "Spin–orbit coupling is added to the collinear state by second variation. In r²SCAN the spin moments within atomic spheres are Mn1 −4.16, Mn2 4.20, Mn3 4.19 μB. Without spin–orbit coupling, and on a rough k-mesh, the gap is about 1.8 eV.", "The easiest direction comes out as [−0.92 1 −0.90]. Spins along [1 0.38 −0.55] cost 0.0171 meV per magnetic atom more, and along [−0.33 1 0.55], the hardest, 0.0212. The barrier between the first two is K = 0.0153 MJ/m³. K is less than semilocal functionals usually miss by in an insulator, so which direction is easier isn't settled.", "In meV per magnetic atom, the energy along [1 0.38 −0.55] less that along [−0.92 1 −0.90] is made of +0.0069 from spin–orbit coupling in second variation and +0.0102 from the dipolar fields between the atoms (without a sample's shape). Half the change in each element's spin–orbit energy is Mn +0.0123, C +0.0000, As −0.0057, N −0.0004, H +0.0000, S +0.0010. That splits what two elements cause together equally between them, and would add up to the first part if second order were exact.", "Orbital moments are means over a site's atoms, projected on orthogonalised (Löwdin) atomic orbitals, in second variation, and positive where parallel to the atom's spin.", "The anisotropy field 2|K|/M would be 0.355 T and the hardness 1.28, but no field, magnetic hardness or energy product is given as a value, since K's sign isn't settled.", "The dipolar part is summed over the spin density of the run without spin–orbit coupling. It leaves out each atom's field on itself, taking an atom to be all the points that lie nearest to it. With touching spheres as the atoms, it would be +0.0061 meV per magnetic atom, in place of +0.0102.", "In its projected form, r²SCAN sees the spin density only along the direction that is being tested, so a tilt of the spins away from that direction has no exchange field. Symmetry lets the spins cant when they lie along some of these directions. The projected form leaves out the energy of that canting, which can exceed the whole anisotropy, and reverse its sign. Second variation in the multicollinear form, which includes canting but can also give an ion a false anisotropy, above all one of spin ½, would make the whole energy along [1 0.38 −0.55] less that along [−0.92 1 −0.90] +0.0362 meV per magnetic atom, in place of +0.0171.", "The finest k-mesh has 144 points, with a smearing of 0.05 eV. The directions are compared by their free energies at that smearing. The PAW data and the cutoff, of 561 eV, are the defaults of the DFT code.", "The remaining notes are on the crystal's structure and ground state.", "The magnetic order is undecided, since the lowest states are too close to rank with confidence.", "The gap depends on the order: in r²SCAN+rVV10 and on the same k-points, another state, with opposed spins and no net moment, has a gap that is 0.11 eV wider."]}, "run_times": {"this_property": ["r²SCAN single point (51 atoms, 18 k-points, spin-polarised): 26 s on 8 vCPUs (Intel Xeon).", "NumPy and SciPy, dipolar sum over the spin density: 52 s on 8 vCPUs (Intel Xeon).", "r²SCAN single point with force-theorem magnetic anisotropy, continued from the converged state, 3 runs (51 atoms, 18 k-points, spin-polarised): from 67 s to 4.7 min (144-point k-mesh for the non-self-consistent bands) on 8 vCPUs (Intel Xeon), summing to 9.2 min.", "Together these used 84 vCPU-minutes."]}}